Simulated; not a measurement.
{"material": "amorphous Al₆₇B₃₃ oxynitride with 38% N", "nominal_atomic_percent": {"Al": 29.64, "B": 14.6, "N": 21.19, "O": 34.57}, "how_its_cells_were_made": "The learned potential PET-MAD-S 1.6 cooled 6 melts of about 100 atoms (starting temperature 3400 to 3900 K) at 93 to 110 K/ps, with its pressure corrected to DFT's, to 45% of their starting temperature, and then to 300 K in a few ps. VASP, in r²SCAN+rVV10 without spin, then relaxed each glass's atoms and volume at 0 K. Springs kept the hot anions from pairing. So fast a quench leaves more disorder than a real glass has, and the composition may really crystallise or unmix.", "cell": "Number 6 of 6. One cell's values scatter about the glass's.", "atoms_in_the_cell": {"Al": 29, "B": 14, "N": 21, "O": 33}, "structure": {"method": "A learned potential's quench, last relaxed in r²SCAN+rVV10 by our DFT code.", "cubic_cell_side_angstrom": 9.954, "positions_angstrom": {"Al": [[0.23, 3.34, 4.41], [4.34, 3.91, 3.39], [2.45, 5.28, 5.44], [9.28, 9.7, 8.73], [1.56, 8.21, 5.33], [6.97, 0.69, 4.56], [8.06, 1.21, 1.45], [3.7, 7.67, 3.65], [5.81, 9.87, 1.51], [6.48, 2.63, 6.88], [1.3, 1.41, 0.05], [5.17, 5.11, 6.31], [6.72, 4.21, 1.41], [6.63, 6.09, 3.85], [0.33, 4.28, 7.26], [4.47, 7.75, 0.54], [3.36, 3.54, 8.03], [1.74, 6.91, 1.03], [9.52, 5.35, 0.25], [6.37, 7.85, 5.72], [7.54, 3.22, 3.74], [7.62, 7.44, 1.42], [4.87, 9.88, 6.99], [2.21, 8.61, 8.13], [9.65, 1.26, 5.9], [3.86, 0.59, 4.19], [9.86, 5.86, 3.52], [9.12, 8.74, 4.11], [2.41, 6.04, 8.29]], "B": [[6.61, 1.43, 9.01], [6.69, 5.97, 9.44], [2.27, 0.8, 8.05], [8.81, 2.6, 9.28], [9.88, 9.01, 1.54], [3.53, 0.36, 1.39], [7.81, 4.04, 8.27], [8.0, 5.39, 6.38], [8.83, 9.2, 6.43], [2.26, 1.96, 2.7], [5.13, 7.13, 7.99], [9.85, 7.14, 7.19], [4.03, 4.23, 0.69], [9.81, 1.21, 3.31]], "N": [[2.14, 4.59, 7.14], [9.28, 3.97, 8.9], [6.81, 5.95, 5.74], [3.1, 0.05, 7.22], [1.39, 7.34, 7.11], [2.51, 1.34, 1.43], [8.97, 8.24, 7.57], [7.71, 9.05, 5.29], [1.22, 0.04, 8.78], [7.63, 5.76, 0.63], [5.61, 6.87, 9.34], [0.2, 9.52, 5.54], [0.97, 2.11, 3.24], [6.13, 4.46, 3.15], [8.79, 1.73, 4.27], [9.4, 0.02, 2.54], [6.78, 0.68, 0.2], [9.41, 1.54, 0.04], [5.48, 8.24, 7.21], [9.31, 5.83, 6.74], [7.44, 2.63, 8.76]], "O": [[8.8, 4.46, 4.01], [6.0, 8.13, 1.58], [6.8, 0.66, 2.79], [7.84, 3.95, 6.76], [5.3, 3.75, 0.51], [5.85, 1.18, 7.82], [1.0, 6.1, 9.5], [0.37, 2.86, 6.16], [2.42, 2.1, 8.58], [1.15, 8.51, 1.44], [3.3, 4.55, 9.5], [8.86, 8.54, 0.67], [0.37, 5.81, 1.81], [8.04, 7.0, 3.12], [7.85, 2.94, 1.92], [4.07, 4.65, 4.96], [5.22, 0.32, 5.24], [3.38, 7.18, 1.93], [3.46, 4.34, 1.93], [0.34, 7.42, 4.16], [6.55, 2.42, 5.11], [3.39, 2.26, 3.62], [2.8, 9.17, 4.28], [5.4, 7.4, 4.17], [4.11, 9.59, 0.37], [4.96, 3.55, 7.19], [2.77, 6.88, 4.88], [6.92, 5.13, 8.39], [8.62, 0.65, 7.2], [1.23, 4.79, 4.3], [4.26, 6.16, 7.41], [4.33, 0.15, 2.53], [2.98, 7.49, 9.35]]}}, "density": {"method": "The volume that VASP's r²SCAN+rVV10 gave after the learned potential's quench.", "known_error": "It was 4% from the measured density (root mean square) in 45 oxide glasses and dense films.", "g_per_cm3": 2.96}, "thermal_conductivity": {"method": "Calculated by the harmonic theory of Allen and Feldman, in r²SCAN+rVV10 without spin, by our plane-wave PAW DFT code. That relaxed the cell's atoms again at its volume, to 0.003 eV/Å, and found its force constants by perturbation theory, at 500 eV and Γ. They were interpolated to 4×4×4 wavevectors, with the long-ranged forces of the Born charges. A mode's diffusivity sums its couplings to the others by the heat flux, and we gave that sum's delta function a Gaussian's standard deviation of 1.8 meV, which is four spacings of the lower half of the modes. The modes have Bose–Einstein statistics, and the structure is frozen at every temperature. Anharmonicity, the long free paths of sound waves, any electrons' heat and a film's interfaces are left out.", "known_error": "It usually reads low, and it failed its check on films. For about 55 bulk oxide glasses at room temperature, it gave a median 0.8 of the measured value, and 0.65 to 1.1 for eight in ten. About a quarter of those were measured as diffusivities, which we multiplied by our own heat capacities. For 19 oxide and nitride films the median was 0.8 too, but that range was 0.5 to 1.6, and it predicted the changes between one laboratory's films no better than assuming none. In–Zn and In–Ga–Zn oxides read 0.45 to 0.75, and no oxide of Hf or Zr could be checked. Other temperatures are nearly unchecked, and the cold values can be much lower still, as Si₃N₄'s was at 100 K.", "cautions": ["Some of these results are doubtful; see the notes after them."], "at_300_k_w_per_m_k": 1.35, "along_x_y_and_z_at_300_k_w_per_m_k": [1.38, 1.37, 1.3], "by_temperature_w_per_m_k": {"100 K": 0.522, "150 K": 0.822, "200 K": 1.05, "250 K": 1.23, "300 K": 1.35, "400 K": 1.52, "500 K": 1.62, "600 K": 1.68}, "notes_on_the_results": {"cautions": ["In this cell, halving or doubling the Gaussian changes the value at 100 K by 14%."]}}, "dielectric_response": {"method": "Perturbation theory in r²SCAN+rVV10 by our DFT code, on a shifted 2×2×2 mesh, with the ions' part from the harmonic modes at Γ. One soft mode can dominate that part in a cell.", "known_error": "These weren't themselves checked against measurements. In 356 oxide cells both constants were a median 2% above those of a method in VASP, whose static constant erred by about 25% against measured oxides. That one was 1.6 to 1.8 times too high for five of nine films with much La or Zr, and only 0.4 to 0.6 of the four highest measured constants, those of Nb₂O₅, SrTa₂O₆, LaLuO₃ and a bismuth borate.", "electronic_dielectric_constant": 3.3, "static_dielectric_constant": 9.74, "mean_born_charges_e": {"Al": 2.79, "B": 2.07, "N": -2.19, "O": -1.93}}, "run_times": ["r²SCAN+rVV10 relaxation, perturbation theory with a field and Allen–Feldman sums in our DFT code (97 atoms): 267 s on 16 vCPUs (AMD EPYC)."]}